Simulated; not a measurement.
{"formula": "C11H9BrCl2O2", "space_group": "P-1", "property": "orbital make-up of the electronic states", "method": {"name": "r²SCAN+rVV10, with Löwdin's projections of the states", "program": "our DFT code", "known_error": "In our tests on 61 crystals, our DFT code and VASP agreed within 0.05 eV on a centre and 1 point on a share nine times in ten, but another choice of orbitals often changes a share by 10 to 60% of itself, and typically moves a centre by 0.1 eV, or by 0.3 for an early metal's d and 0.7 for a metal's p."}, "notes": ["Our DFT code projects the states on free atoms' orbitals, made orthogonal by Löwdin's method, and our own script averages over energy, so counts and shares are approximate.", "A shell's centre is the mean energy of the middle 80% of its filled states, over all its element's atoms, and its marks are the means around their 10% and 90% points. Its count includes its share of the bonds, so a formally empty shell has one too.", "What a shell has below the lowest energy that is counted, as in the 2s bands of N, O and F, is left out, so its count can be short.", "Energies are from the valence-band top, and states are counted down to −12 eV. A shell may have gaps between its marks, so its centre is a mean and needn't be a level. Weight in a distant band can pull a mark far out, and the centre too.", "The shares of the highest filled and the lowest empty state are means over any states that are degenerate with them. Those within 0.3 eV can differ, since a flatter band nearby can outweigh that state.", "The rest of the states lies in shells that aren't named, such as most elements' outer s, or in no orbital, as between the atoms.", "These states are calculated without spin–orbit coupling, which would split Br 4p.", "The remaining notes are on the crystal's structure and ground state.", "In a crystal of molecules, the gap in r²SCAN+rVV10 was typically 35 to 45% narrower than by G₀W₀ in our tests."], "values": {"filled_shells": {"C 2p": {"electrons_per_atom": 2.7, "centre_eV": -4.95, "lower_mark_eV": -9.1, "upper_mark_eV": -1.1}, "H 1s": {"electrons_per_atom": 0.7, "centre_eV": -5.52, "lower_mark_eV": -10.0, "upper_mark_eV": -2.7}, "O 2p": {"electrons_per_atom": 4.4, "centre_eV": -3.67, "lower_mark_eV": -7.3, "upper_mark_eV": -1.0}, "Br 4p": {"electrons_per_atom": 5.1, "centre_eV": -1.63, "lower_mark_eV": -4.6, "upper_mark_eV": -0.7}, "Cl 3p": {"electrons_per_atom": 5.1, "centre_eV": -3.08, "lower_mark_eV": -6.4, "upper_mark_eV": -1.3}}, "shares_within_0.3_eV_of_the_valence_band_top_percent": {"C 2p": 68, "Cl 3p": 17, "Br 4p": 9, "O 2p": 5, "H 1s": 1, "the rest": 1}, "shares_within_0.3_eV_of_the_conduction_band_bottom_percent": {"C 2p": 77, "O 2p": 8, "Br 4p": 6, "Cl 3p": 3, "H 1s": 1, "the rest": 5}, "shares_of_the_highest_filled_state_percent": {"C 2p": 64, "Cl 3p": 19, "Br 4p": 12, "O 2p": 3, "H 1s": 1, "the rest": 1}, "shares_of_the_lowest_empty_state_percent": {"C 2p": 80, "O 2p": 8, "Br 4p": 5, "Cl 3p": 2, "H 1s": 1, "the rest": 4}}, "structure": {"cell": {"a": 7.583, "b": 8.787, "c": 9.185, "alpha": 77.68, "beta": 87.94, "gamma": 72.97}, "sites": [["C", "2i", 0.0319, 0.2834, 0.1698], ["C", "2i", 0.1006, 0.6583, 0.3477], ["C", "2i", 0.1731, 0.3622, 0.1065], ["C", "2i", 0.1947, 0.5, 0.167], ["C", "2i", 0.2701, 0.0472, 0.9789], ["C", "2i", 0.2775, 0.3282, 0.9882], ["C", "2i", 0.2915, 0.1993, 0.9091], ["C", "2i", 0.3, 0.9198, 0.9059], ["C", "2i", 0.344, 0.2161, 0.7591], ["C", "2i", 0.352, 0.9435, 0.7583], ["C", "2i", 0.3739, 0.0911, 0.6832], ["H", "2i", -0.0134, 0.2234, 0.0929], ["H", "2i", 0.0186, 0.6536, 0.4471], ["H", "2i", 0.0424, 0.7717, 0.2668], ["H", "2i", 0.0851, 0.6336, 0.7891], ["H", "2i", 0.2429, 0.6479, 0.3746], ["H", "2i", 0.241, 0.0244, 0.0965], ["H", "2i", 0.2908, 0.8021, 0.9651], ["H", "2i", 0.3629, 0.4077, 0.9479], ["H", "2i", 0.4126, 0.1097, 0.5678], ["O", "2i", 0.0931, 0.5217, 0.2872], ["O", "2i", 0.2907, 0.5859, 0.1139], ["Br", "2i", 0.1241, 0.1065, 0.3499], ["Cl", "2i", 0.3667, 0.4002, 0.6596], ["Cl", "2i", 0.3955, 0.7839, 0.6667]], "relaxed_in": "r²SCAN+rVV10", "starting_structure": "a measured one from the Crystallography Open Database"}, "ground_state": {"method": "r²SCAN+rVV10", "program": "our DFT code", "energy_above_hull_meV_per_atom": 238, "magnetic_order": "none"}, "notes_on_the_results": {"notes": ["The remaining notes are on the crystal's structure and ground state.", "Its volume ends 7% smaller than in the measured structure from which it began. The calculation leaves out thermal and zero-point expansion."]}, "run_times": {"this_property": ["Our DFT code, r²SCAN+rVV10 single point with density of states (50 atoms, 36 k-points, 392-point k-mesh for the density of states): 4.0 min on 16 vCPUs (Intel Xeon)."]}}